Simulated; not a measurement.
{"formula": "Na3Li(SO4)2·6H2O", "space_group": "R3c", "property": "the elastic constants, and the bulk, shear and Young's moduli", "method": {"name": "small strains, starting from the crystal as relaxed in r²SCAN+D3", "program": "our DFT code", "run_in": "r²SCAN+D3", "as_run": ["Our DFT code strained the relaxed crystal, in r²SCAN+D3."], "in_general": "The cell is strained slightly along each independent direction, its atoms are relaxed, and the elastic constants are read from the stresses, in the ground state's own method and magnetic order. The moduli are Hill's means for a dense polycrystal at 0 K. They say how a perfect crystal gives at first, and nothing of when it yields or breaks. Our DFT code, VASP or ABINIT gives the forces and stresses, and our own scripts fit the constants to them. Outside our DFT code they also relax the atoms, and they correct VASP's stress for its cutoff."}, "notes": ["Our DFT code strained the relaxed crystal, in r²SCAN+D3."], "values": {"bulk_modulus_in_GPa": 36, "shear_modulus_in_GPa": 17, "Young's_modulus_in_GPa": 44}, "structure": {"cell": {"a": 8.312, "c": 29.808}, "sites": [["Na", "18b", 0.0306, 0.2616, 0], ["Li", "6a", 0, 0, 0.2614], ["H", "18b", 0.0046, 0.3296, 0.8746], ["H", "18b", 0.0365, 0.4387, 0.4595], ["H", "18b", 0.0984, 0.3401, 0.4248], ["H", "18b", 0.1485, 0.4559, 0.2402], ["S", "6a", 0, 0, 0.1496], ["S", "6a", 0, 0, 0.3982], ["O", "6a", 0, 0, 0.1984], ["O", "6a", 0, 0, 0.4479], ["O", "18b", 0.0608, 0.1903, 0.3812], ["O", "18b", 0.1217, 0.4259, 0.2083], ["O", "18b", 0.1431, 0.4277, 0.4501], ["O", "18b", 0.1823, 0.4861, 0.2987]], "relaxed_in": "r²SCAN+D3", "starting_structure": "a calculated one from the Open Quantum Materials Database"}, "notes_on_the_results": {"notes": ["Elastic constants in GPa (atoms relaxed under strains of about 1%, x along a and y in the plane of a and b): C₁₁ = 60.3, C₁₂ = 25.1, C₁₃ = 23.5, C₃₃ = 62.0, C₄₄ = 15.3, C₁₄ = −3.0.", "A polycrystal, by Hill's mean: bulk modulus 36.3 GPa, shear modulus 16.7 GPa, Young's modulus 43.5 GPa, Poisson's ratio 0.30."]}, "run_times": {"this_calculation": ["Our DFT code, r²SCAN+D3 relaxation in a fixed cell for the elastic constants, 5 runs (64 atoms, 36 k-points): from 15 s (4 steps) to 2.0 min (6 steps) on 16 vCPUs, summing to 5.1 min."]}}